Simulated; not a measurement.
{"formula": "Al8SbAs7", "space_group": "F-43m", "property": "a dopant's or impurity's charge states, levels and formation energy", "of": {"defect": "interstitial O"}, "series": ["Guests between the atoms in Al8SbAs7 (F-43m)", "O between the atoms in different crystals"], "results": {"r²SCAN": {"method": {"name": "r²SCAN supercell at one k-point, searched from several starting structures in PBEsol, corrected for its size, and set against HSE06's band edges, with the energies of the states that are stable or nearly so from a larger supercell of 128 atoms at four k-points", "program": "VASP 6.6.1 for the supercells and the alignment of the band edges, and our DFT code for the host's permittivities, gap in HSE06 and competing phases, with our own scripts for the search, the relaxations and the size correction", "known_error": "As it's run here, against 10 measured levels of interstitials (all in Si or Ge), this method was 0.08 eV off on average, or 7% of the gap (18% at worst), where guessing mid-gap is 27% off. Any that it didn't find in the gap (2) count as at its edge. That passed our mark. The tests of the method as it's run here weren't blind: the calculation, and our rules for which values count, were refined after results on those cases had been seen, though nothing was fitted to them. Formation energies were checked only for 8 interstitial 3d metals in Si, and were 0.43 eV (16%) from measured ones on average, and mostly too low.", "formation_energies": "They are VASP's, all raised by 0.16 eV, which is our DFT code's difference from it on single points at a charge of −2, each with its own elements. That is because VASP's PAW files here are lighter."}, "values": {"host_band_gap_in_HSE06_eV": 1.65, "stable_charges": [1, -1, -2], "transition_levels": [{"charges": "+1/-1", "above_valence_band_eV": 0.34, "below_conduction_band_eV": 1.31}, {"charges": "-1/-2", "above_valence_band_eV": 0.62, "below_conduction_band_eV": 1.04}], "formation_energy_with_fermi_level_at_valence_band_top_eV": {"+2": 3.2, "+1": 3.16, "0": 3.61, "-1": 3.84, "-2": 4.46}, "formation_energy_with_fermi_level_in_mid_gap_eV": 2.81, "growth_for_these_energies": {"favours_the_defect": "most", "chemical_potentials_from_elements_at_0_K_eV": {"O": -5.15}, "in_equilibrium_with": ["the phases into which the crystal would decompose, in its place", "elemental Sb", "solid AlSb from the Materials Project", "solid Al₂O₃ from the Materials Project"]}, "unpaired_electrons": {"+1": 1, "-1": 1, "-2": 0}}, "bader_charges": {"method": "Bader's partition of r²SCAN's density in our DFT code, on VASP's structures and spins, in units of e. They are usually much smaller than formal charges.", "by_the_cell's_charge": {"+1": {"guest": -1.56, "nearest_neighbours": [{"element": "Al", "count": 2, "mean_charge": 2.19, "in_the_perfect_crystal": 2.07}, {"element": "As", "count": 1, "mean_charge": -0.57, "in_the_perfect_crystal": -2.09}]}, "−1": {"guest": -1.81, "nearest_neighbours": [{"element": "Al", "count": 4, "mean_charge": 2.16, "in_the_perfect_crystal": 2.07}]}, "−2": {"nearest_neighbours": [{"element": "Al", "count": 4, "mean_charge": 2.18, "in_the_perfect_crystal": 2.07}]}}}, "second_code": {"method": "Our DFT code repeated the stable states in r²SCAN as single points on VASP's structures and spins, with its own PAW files and its own energies of the elements. It then searched each for a lower electronic state, with the spin free and the atoms held. The structures, the band edges, any change in a larger supercell and any hydrogen-like estimate are taken from the first calculation, so those aren't checked.", "levels_above_valence_band": {"(+1/−1)": {"VASP_eV": 0.34, "dft_eV": 0.36, "difference_as_percent_of_the_gap": 1.3}, "(−1/−2)": {"VASP_eV": 0.62, "dft_eV": 0.61, "difference_as_percent_of_the_gap": -0.5}}, "formation_energy_from_the_elements_in_mid_gap": {"VASP_eV": -2.5, "dft_eV": -2.34, "difference_as_percent": 6.4}, "search_by_charge": {"+1": "It found no state more than 0.05 eV lower.", "−1": "It found no state more than 0.05 eV lower.", "−2": "It found no state more than 0.05 eV lower."}}}, "HSE06": {"method": {"name": "HSE06 supercell at one k-point, with the atoms relaxed from where r²SCAN left them after a search in PBEsol, and corrected for its size, with r²SCAN's changes of energy in a larger supercell of 128 atoms at four k-points", "program": "Our DFT code, after the semilocal runs in VASP 6.6.1, with our own scripts for the search, the relaxations and the size correction", "known_error": "As it's run here, against 9 measured levels of interstitials (all in Si or Ge), this method was 0.13 eV off on average, or 12% of the gap (28% at worst), where guessing mid-gap is 26% off. Any that it didn't find in the gap (2) count as at its edge. That missed our pass mark, since it lacked over a fifth of the levels. It gave no value for 1 more. The tests of the method as it's run here weren't blind: the calculation, and our rules for which values count, were refined after results on those cases had been seen, though nothing was fitted to them."}, "values": {"host_band_gap_eV": 1.66, "stable_charges": [1, 0, -1, -2], "further_charges_may_be_stable": true, "transition_levels": [{"charges": "+1/0", "above_valence_band_eV": 0.18, "below_conduction_band_eV": 1.48, "doubt": "One of its states may have a widely spread carrier, so it is less sure"}, {"charges": "0/-1", "above_valence_band_eV": 0.38, "below_conduction_band_eV": 1.28, "doubt": "Its hole may be widely spread, which in so small a cell makes it too deep"}, {"charges": "-1/-2", "above_valence_band_eV": 0.73, "below_conduction_band_eV": 0.93, "doubt": "Its hole may be widely spread, which in so small a cell makes it too deep"}]}}, "DD-RSH-CAM": {"method": {"name": "DD-RSH-CAM supercell at one k-point, with the atoms relaxed from where r²SCAN left them after a search in PBEsol, and corrected for its size, with r²SCAN's changes of energy in a larger supercell of 128 atoms at four k-points", "program": "Our DFT code, after the semilocal runs in VASP 6.6.1, with our own scripts for the search, the relaxations and the size correction", "known_error": "As it's run here, against 9 measured levels of interstitials (all in Si or Ge), this method was 0.23 eV off on average, or 20% of the gap (54% at worst), and mostly too high, where guessing mid-gap is 26% off. Any that it didn't find in the gap (2) count as at its edge. That missed our pass mark, since it lacked over a fifth of the levels. It gave no value for 1 more. The tests of the method as it's run here weren't blind: the calculation, and our rules for which values count, were refined after results on those cases had been seen, though nothing was fitted to them."}, "values": {"host_band_gap_eV": 1.78, "stable_charges": [1, 0, -1, -2], "further_charges_may_be_stable": true, "transition_levels": [{"charges": "+1/0", "above_valence_band_eV": 0.18, "below_conduction_band_eV": 1.6, "doubt": "One of its states may have a widely spread carrier, so it is less sure"}, {"charges": "0/-1", "above_valence_band_eV": 0.48, "below_conduction_band_eV": 1.3, "doubt": "One of its states may have a widely spread carrier, so it is less sure"}, {"charges": "-1/-2", "above_valence_band_eV": 0.84, "below_conduction_band_eV": 0.94, "doubt": "Its hole may be widely spread, which in so small a cell makes it too deep"}]}}}, "formation_energy_from_the_elements_in_mid_gap": {"about": "The guest comes from its element at 0 K, and any atom that it replaces returns to its own, so no compound limits their chemical potentials. The Fermi level is in the middle of HSE06's gap, and each method has its own lowest charge there. The elements have r²SCAN's structures and magnetic orders in each method, but for weak moments and moves worth under 0.05 eV, and any change that r²SCAN found in a larger supercell is added in each. Unless it's noted otherwise, the r²SCAN and rev-vdW-DF2 values are VASP's, shifted by our DFT code's difference from it on single points in r²SCAN. The HSE06 value comes from the same code and supercells as its levels, with no dispersion forces. The rev-vdW-DF2 value comes from single points in VASP on r²SCAN's structures and spins, at each charge within 0.5 eV of the lowest in r²SCAN. HSE06's and rev-vdW-DF2's formation energies haven't been checked against measurements.", "r²SCAN": {"program": "VASP, shifted towards our DFT code", "charge": -2, "energy_eV": -2.34}, "HSE06": {"program": "our DFT code", "charge": -2, "energy_eV": -2.11, "by_charge_with_fermi_level_at_valence_band_top_eV": {"+1": -1.74, "0": -1.56, "−1": -1.18, "−2": -0.45}}, "rev-vdW-DF2": {"program": "VASP, shifted towards our DFT code", "charge": -2, "energy_eV": -2.47}, "agreement": {"on_the_sign": "they agree", "spread_eV": 0.36, "spread_as_percent_of_the_mean_size": 16}}, "explaining_quantities": {"about": "These are for the first supercell, and the charges that came out stable, except those whose energy is only an estimate. Each functional relaxes from the last one's structure, and stops once it's predicted to gain under 8 meV more (16 in r²SCAN, after its first step), so distances may be a few hundredths of an Å off its own minimum, or still the last one's. One k-point can split bonds that should be equal, by as much as 6% for a soft centre in a narrow gap, and so a splitting of that size doesn't show a real distortion. A guest's move off its site may be false too. Orbitals are Kohn–Sham ones at the supercell's one k-point, which misses the band edges, and count from that functional's own valence-band top with no correction for the cell's charge, so they aren't transition levels. The nearest atoms needn't all be bonded.", "host_band_edges_on_r²SCAN's_structure_with_the_mean_potentials_aligned": {"r²SCAN": {"valence_band_top_eV": 0.0, "conduction_band_bottom_eV": 1.37}, "HSE06": {"valence_band_top_eV": -0.25, "conduction_band_bottom_eV": 1.4}}, "host_static_permittivity_in_r²SCAN_principal_values": [10.5, 10.5, 10.5], "r²SCAN": {"moments_and_shares": "within VASP's atomic spheres", "by_charge": {"+1": {"nearest_atoms_Å": {"Al": [1.81, 1.84], "As": [1.94, 3.36]}, "largest_move_of_a_host_atom_Å": 0.81, "the_cell's_moment_μB": 1, "moment_on_the_guest_μB": 0.01, "highest_filled_orbital": {"eV": -0.13, "percent_on_the_guest": 1}, "lowest_empty_orbital": {"eV": 0.37, "percent_on_the_guest": 3}}, "-1": {"nearest_atoms_Å": {"Al": [1.92, 1.94, 1.95, 1.99]}, "largest_move_of_a_host_atom_Å": 0.46, "the_cell's_moment_μB": 1, "moment_on_the_guest_μB": 0.0, "highest_filled_orbital": {"eV": 0.21, "percent_on_the_guest": 1}, "lowest_empty_orbital": {"eV": 0.31, "percent_on_the_guest": 1}}, "-2": {"nearest_atoms_Å": {"Al": [1.96, 1.97, 1.97, 1.97]}, "largest_move_of_a_host_atom_Å": 0.43, "the_cell's_moment_μB": 0, "highest_filled_orbital": {"eV": 0.2, "percent_on_the_guest": 1}, "lowest_empty_orbital": {"eV": 2.05, "percent_on_the_guest": 1}}}}, "HSE06": {"moments_and_shares": "Hirshfeld's and Voronoi's, in our DFT code", "by_charge": {"+2": {"is_settled": false, "nearest_atoms_Å": {"Al": [1.83, 1.84], "As": [1.89, 3.4]}, "the_cell's_moment_μB": 0, "highest_filled_orbital": {"eV": -0.21, "percent_on_the_guest": 0}, "lowest_empty_orbital": {"eV": 1.4, "percent_on_the_guest": 1}}, "+1": {"nearest_atoms_Å": {"Al": [1.81, 1.84], "As": [1.92, 3.36]}, "largest_move_of_a_host_atom_Å": 0.8, "the_cell's_moment_μB": 1, "moment_on_the_guest_μB": 0.02, "highest_filled_orbital": {"eV": -0.15, "percent_on_the_guest": 1}, "lowest_empty_orbital": {"eV": 0.7, "percent_on_the_guest": 2}}, "0": {"nearest_atoms_Å": {"Al": [1.92, 1.92, 1.93, 2.0]}, "largest_move_of_a_host_atom_Å": 0.48, "the_cell's_moment_μB": 2, "moment_on_the_guest_μB": 0.01, "highest_filled_orbital": {"eV": -0.05, "percent_on_the_guest": 0}, "lowest_empty_orbital": {"eV": 0.61, "percent_on_the_guest": 0}}, "-1": {"nearest_atoms_Å": {"Al": [1.92, 1.94, 1.95, 2.0]}, "largest_move_of_a_host_atom_Å": 0.48, "the_cell's_moment_μB": 1, "moment_on_the_guest_μB": 0.01, "highest_filled_orbital": {"eV": 0.2, "percent_on_the_guest": 1}, "lowest_empty_orbital": {"eV": 0.57, "percent_on_the_guest": 0}}, "-2": {"nearest_atoms_Å": {"Al": [1.97, 1.97, 1.97, 1.97]}, "largest_move_of_a_host_atom_Å": 0.43, "the_cell's_moment_μB": 0, "highest_filled_orbital": {"eV": 0.15, "percent_on_the_guest": 0}, "lowest_empty_orbital": {"eV": 2.35, "percent_on_the_guest": 0}}}}, "DD-RSH-CAM": {"moments_and_shares": "Hirshfeld's and Voronoi's, in our DFT code", "by_charge": {"+2": {"is_settled": false, "nearest_atoms_Å": {"Al": [1.81, 1.82], "As": [1.86, 3.39]}, "largest_move_of_a_host_atom_Å": 0.88, "the_cell's_moment_μB": 0, "highest_filled_orbital": {"eV": -0.21, "percent_on_the_guest": 0}, "lowest_empty_orbital": {"eV": 1.43, "percent_on_the_guest": 1}}, "+1": {"nearest_atoms_Å": {"Al": [1.83], "As": [1.89, 3.36]}, "largest_move_of_a_host_atom_Å": 0.78, "the_cell's_moment_μB": 1, "moment_on_the_guest_μB": 0.02, "highest_filled_orbital": {"eV": -0.15, "percent_on_the_guest": 1}, "lowest_empty_orbital": {"eV": 0.88, "percent_on_the_guest": 2}}, "0": {"nearest_atoms_Å": {"Al": [1.89, 1.89, 1.9, 1.98]}, "largest_move_of_a_host_atom_Å": 0.5, "the_cell's_moment_μB": 2, "moment_on_the_guest_μB": 0.01, "highest_filled_orbital": {"eV": -0.04, "percent_on_the_guest": 0}, "lowest_empty_orbital": {"eV": 0.8, "percent_on_the_guest": 0}}, "-1": {"nearest_atoms_Å": {"Al": [1.9, 1.93, 1.94, 1.98]}, "largest_move_of_a_host_atom_Å": 0.51, "the_cell's_moment_μB": 1, "moment_on_the_guest_μB": 0.0, "highest_filled_orbital": {"eV": 0.19, "percent_on_the_guest": 0}, "lowest_empty_orbital": {"eV": 0.78, "percent_on_the_guest": 0}}, "-2": {"nearest_atoms_Å": {"Al": [1.95, 1.95, 1.95, 1.96]}, "largest_move_of_a_host_atom_Å": 0.46, "the_cell's_moment_μB": 0, "highest_filled_orbital": {"eV": 0.17, "percent_on_the_guest": 0}, "lowest_empty_orbital": {"eV": 2.46, "percent_on_the_guest": 0}}}}}, "structure": {"host": {"relaxed_in": "r²SCAN", "relaxed_by": "our DFT code", "cell": {"a": 11.485}, "sites": [["Al", "16e", 0.13, 0.13, 0.13], ["Al", "16e", 0.6246, 0.6246, 0.6246], ["Sb", "4a", 0, 0, 0], ["As", "4b", 0.5, 0.5, 0.5], ["As", "24g", 0.5005, 0.25, 0.25]], "starting_structure": "an ordered model of a disordered alloy, made by putting other elements into a structure from the Materials Project or the Crystallography Open Database and relaxing it with the learned potential PET-OMat"}, "defect_in_r²SCAN": {"supercell_vectors_Å": [[0.0, 11.485, 0.0], [-11.485, 0.0, 0.0], [0.0, 0.0, 11.485]], "the_16_nearest_atoms_from_the_guest_by_charge_Å": {"+1": [["Al", 1.23, -1.23, -0.52], ["Al", -1.23, 1.24, -0.57], ["As", -0.39, 0.38, 1.86], ["As", 2.88, 0.08, -1.72], ["As", -0.08, -2.88, -1.72], ["As", -2.94, -0.02, -1.73], ["As", 0.02, 2.95, -1.73], ["Al", -1.61, -1.53, 2.84], ["Al", 1.52, 1.62, 2.84], ["Al", -1.45, -1.39, -3.12], ["Al", 1.4, 1.45, -3.11], ["Sb", 2.68, -2.68, 1.16], ["Sb", -2.74, 2.75, 1.14], ["As", 2.84, 2.91, 1.21], ["As", -2.91, -2.84, 1.21], ["Al", 4.27, 1.47, -0.21]], "-1": [["Al", -1.1, -1.1, -1.13], ["Al", 1.13, -1.11, 1.11], ["Al", -1.12, 1.14, 1.12], ["Al", 1.15, 1.15, -1.15], ["As", 0.01, 0.0, 3.0], ["As", 0.0, 3.01, -0.01], ["As", 3.02, 0.0, -0.01], ["As", -3.02, 0.0, -0.02], ["As", 0.0, -3.03, -0.02], ["As", 0.0, 0.0, -3.03], ["Sb", -2.76, 2.76, 2.73], ["Sb", 2.75, 2.75, -2.77], ["Sb", 2.77, -2.77, 2.74], ["Al", -1.45, -1.45, 4.33], ["Al", 1.45, 1.45, 4.33], ["Al", 1.45, 4.34, 1.44]], "-2": [["Al", 1.13, 1.13, -1.14], ["Al", 1.14, -1.13, 1.13], ["Al", -1.13, 1.15, 1.13], ["Al", -1.13, -1.13, -1.15], ["As", 0.01, 0.01, 3.0], ["As", 0.01, -3.0, -0.01], ["As", -3.0, 0.01, -0.02], ["As", 3.02, 0.0, -0.01], ["As", 0.0, 3.02, -0.01], ["As", 0.01, 0.0, -3.02], ["Sb", 2.75, 2.75, -2.75], ["Sb", 2.78, -2.75, 2.75], ["Sb", -2.75, 2.78, 2.75], ["Sb", -2.75, -2.75, -2.78], ["Al", -1.44, -4.33, 1.43], ["Al", -1.44, -1.44, 4.33]]}}}, "notes": {"on all the methods": ["Charges from +2 to −2 were calculated, in a supercell of 64 atoms whose images lie 11.5 Å apart. There, at one mean-value k-point, away from Γ, VASP relaxed 177 defect structures with PBEsol, and then, with r²SCAN, the best at each charge that the defect held. A relaxation stops, often at its first step in the second functional, once it is predicted to gain under 4 meV more in the first or 8 meV in the second (16 after its first step), and that gain is counted. One that runs out of steps may have up to 50 meV left. The size correction (after Kumagai and Oba) uses a static permittivity of 10.5. Of the structures in PBEsol, 120 began from random places, at charges of +2, +1, 0, −1 and −2, and 78 of these came to no usable end. An earlier best structure at each such charge was also relaxed further in PBEsol, towards a tolerance of 0.2 meV. Where PBEsol left other forms near the best there, the lowest few were relaxed in r²SCAN too. Last, four in PBEsol began from the best structure of a nearby charge. That stage found no clearly lower state that is counted. Since the first supercell's size can decide between close structures, three more of them, at charges of +2 and +1, were relaxed in r²SCAN in a larger one too. For the charge +2 such a structure lies 0.12 eV (7% of HSE06's gap) below the earlier choice there, and 0.13 eV below it in the first supercell. It takes that one's place in both cells. For the charge +1 such a structure lies 0.15 eV (9% of HSE06's gap) below the earlier choice there, and 0.13 eV below it in the first supercell. It takes that one's place in both cells. Of those, one gave no usable comparison. A structure that was replaced didn't go on to the hybrids, in which it could be the lower.", "Only its likeliest places and some random ones were calculated, so a lower one may have been missed.", "A guest that takes a host atom's site, and leaves that atom between the others, can count as this defect too, but the search often misses such forms. The values aren't compared with those of the two as separate defects, which may cost less.", "Only the nearest neighbours are listed, so longer bonds may be left out.", "Every value leaves out spin–orbit coupling, which in r²SCAN narrows the host's gap by 0.13 eV (9%).", "The host was relaxed with its symmetry kept. On a coarser k-mesh that both codes took, VASP's gap with the supercell's PAW files differs from our DFT code's in HSE06 by +0.020 eV (+1.2%), and in DD-RSH-CAM by +0.085 eV (+4.8%). The conduction-band bottom is set by our DFT code's gap, so depths below it from VASP's cells would change by as much against VASP's own.", "DD-RSH-CAM's share of exact exchange comes from the electronic permittivity in r²SCAN, and wasn't made self-consistent. Fitted to the screening in the random-phase approximation on r²SCAN's bands, its inverse range is 1.18 Å⁻¹.", "The search can still miss a lower structure. In 91 settled defects of a random sample, twelve further random starting structures at each charge that they held lowered the least energy at some Fermi level by over 0.1 eV in 11, in r²SCAN's first supercell. The median of those falls was 0.4 eV (17% of the gap), and the largest 1.9 eV. Counting unstable charges too, 27 of 424 states fell by over 0.1 eV. This record's search had one more round than was tested there, and how often that still misses a structure wasn't measured.", "To scale any error here, 0.1 eV is 6% of this crystal's gap in HSE06. The tests and other runs of ours that the methods' notes cite mostly used earlier builds of the programs."], "on r²SCAN": ["Aligned by the mean electrostatic potential, HSE06's valence-band top lies 0.25 eV below r²SCAN's, and its conduction-band bottom 0.03 eV above r²SCAN's, whose gap is 1.37 eV with the supercell's settings. Unless it is said below, a deep level stays put while those edges move, so its depth changes by that edge's shift.", "With r²SCAN, VASP also relaxed the states that are stable or nearly so in a larger supercell, of 128 atoms whose images lie 16.2 Å apart, and corrected them likewise. That changed their energies by +0.10 eV at +2, +0.07 eV at +1, +0.14 eV at 0, +0.01 eV at −1 and +0.04 eV at −2. In that cell they and the perfect crystal were last relaxed with four k-points in place of one, which by itself changed their energies by up to 0.07 eV, except that a state with a trapped or a widely spread carrier kept one, and takes that change from a state without it. The results include those changes, while the structures and the relaxation that follows a capture are the first cell's. Any other charge takes the change of the nearest one that was repeated, or of that one's earlier structure where the larger cell chose another. Counting from the valence-band top, and with the structures that the larger cell chose, the first cell alone gave (+1/−1) at 0.37 eV; (−1/−2) at 0.59 eV.", "The level (+1/−1) takes more than one electron at once (negative U), and there the charge 0 lies 0.11 eV higher. At a charge of −1 the hole has a wide orbital made of the band's own states, so that hole's energy is counted from the valence-band top, and moves with it from r²SCAN to HSE06.", "At a charge of −2, it has 4 Al at 1.97 Å. At a charge of −1, with one unpaired electron, it has 4 Al at 1.92 to 1.99 Å. At a charge of +1, with one unpaired electron and 62% of the atoms' spin on one As and one Sb, it has 2 Al at 1.81 to 1.84 Å and 1 As at 1.94 Å, and one As atom has moved 0.8 Å away from it.", "These energies put the crystal 20 meV per atom above its competing phases of other formulas, which is within the functional's error, so it is taken as level with them, which narrows the chemical potentials' range or fixes them. From its element at 0 K, whatever else that would form, it costs 5.15 eV less.", "The following capture's numbers are only for information, and aren't settled, since a carrier has a wide orbital, which so small a cell confines. At a charge of −1 the defect can capture an electron from the conduction-band bottom, which frees 1.04 eV. The atoms then move, by 1.3 amu^½ Å in mass-weighted distance, and give 0.12 eV to phonons, so the emission peaks at 0.92 eV. By the forces that set off that motion, the phonons' mean energy is 39 meV, and so the Huang–Rhys factor is 3.0. That makes the band 0.16 eV wide at half its height in the cold, and 0.20 eV at 300 K. The two states' parabolas cross 1.8 eV up, which is the classical barrier to capture without light. Any error in HSE06's gap passes into these energies.", "O₂ is taken as no richer than at 1000 K and 1 bar, and all else is at 0 K.", "The chemical potentials rest on energies at 0 K in r²SCAN, by our DFT code, of the elements, the host and any competing phases, each relaxed within its symmetry and searched for lower magnetic states in small cells. Those phases were picked from lists of known and predicted crystals by earlier calculations and learned potentials' estimates, so one may have been missed. Unmeasured cells that seem to be only the host with a little of the guest weren't counted."], "on HSE06": ["Our DFT code then relaxed the perfect cell and five of the defect's structures in HSE06, on the same lattice. The perfect cell's atoms moved by up to 0.01 Å, which gained 0.00 eV, and the defect's structures were given the same moves beforehand. The valence-band top and the gap of 1.66 eV are HSE06's by our DFT code for the crystal's own cell, whose atoms were relaxed likewise, but on a k-mesh and with its symmetry kept. That widened the gap by 0.01 eV.", "A carrier is widely spread in the hybrid. In so small a cell such a hole's exchange with itself and the size correction tend to make its level too deep, and it may really be shallow.", "A charge of +2 isn't counted, since its last carriers may belong to the host, and stay near the defect only in so small a cell. But it may be a real state of the defect.", "At each structure's end our DFT code searched for a lower electronic state, with the net spin free. The atoms were held in that search, so it can miss a state that is lower only once they have moved. For the states that count it found none more than 0.03 eV lower.", "With r²SCAN, VASP also relaxed the states that are stable or nearly so in a larger supercell, of 128 atoms whose images lie 16.2 Å apart, and corrected them likewise. That changed their energies by +0.10 eV at +2, +0.07 eV at +1, +0.14 eV at 0, +0.01 eV at −1 and +0.04 eV at −2. In that cell they and the perfect crystal were last relaxed with four k-points in place of one, which by itself changed their energies by up to 0.07 eV, except that a state with a trapped or a widely spread carrier kept one, and takes that change from a state without it. HSE06 wasn't run in that cell, and its energies at those charges are given the same changes. Any other charge takes the change of the nearest one that was repeated, or of that one's earlier structure where the larger cell chose another.", "As the Fermi level rises through the gap, the defect's charge seems to go from +2 to +1, then 0, then −1, then −2. (+2/+1) isn't settled, and came out 0.04 eV above the valence-band top and 1.62 eV below the conduction-band bottom. (+1/0) lies 0.18 eV above the valence-band top and 1.48 eV below the conduction-band bottom. (0/−1) lies 0.38 eV above the valence-band top and 1.28 eV below the conduction-band bottom. (−1/−2) lies 0.73 eV above the valence-band top and 0.93 eV below the conduction-band bottom.", "Counting from the valence-band top, the study from r²SCAN's energies, in HSE06's gap of 1.65 eV on r²SCAN's structure, has (+1/−1) at 0.34 eV; (−1/−2) at 0.62 eV.", "At a charge of −2, it has 4 Al at 1.97 Å. At a charge of −1, with one unpaired electron and 30% of the atoms' spin on one Sb, it has 4 Al at 1.92 to 2.00 Å. At a charge of 0, with two unpaired electrons and 44% of the atoms' spin on three Sb, it has 4 Al at 1.92 to 2.00 Å. At a charge of +1, with one unpaired electron and 55% of the atoms' spin on one As and one Sb, it has 2 Al at 1.81 to 1.84 Å and 1 As at 1.92 Å, and one As atom has moved 0.8 Å away from it. At a charge of +2, it has 2 Al at 1.84 Å and 1 As at 1.89 Å, and one As atom has moved 0.9 Å away from it, and one As and one Sb have formed a bond of 2.73 Å.", "The defect's own relaxation in HSE06 gained 0.06 eV at +2, 0.02 eV at +1, 0.01 eV at 0, 0.02 eV at −1 and 0.01 eV at −2. At a charge of 0 and −1 a carrier has a wide orbital, which in so small a cell gains up to 0.09 eV too much by exchange with itself, so it may be bound that much less.", "The following capture's numbers are only for information, and aren't settled, since a carrier has a wide orbital, which so small a cell confines. At a charge of −1 the defect can capture an electron from the conduction-band bottom, which frees 0.93 eV. The atoms then move, by 1.3 amu^½ Å in mass-weighted distance, and give 0.15 eV to phonons, so the emission peaks at 0.78 eV. By the forces that set off that motion, the phonons' mean energy is 36 meV, and so the Huang–Rhys factor is 4.1. That makes the band 0.17 eV wide at half its height in the cold, and 0.22 eV at 300 K. The two states' parabolas cross 1.0 eV up, which is the classical barrier to capture without light. Any error in HSE06's gap passes into these energies.", "That near the valence-band top, and at so high a charge, (+2/+1) may not lie in the gap at all, given the error of the correction for the cell's size.", "The charge 0 is stable by only 0.10 eV, which is within this method's error, so it may not be stable at all.", "The search can miss holes that are trapped on separate anions, and the hybrid was given a further start for them only where its notes say so, on one choice of atoms. So a state with several holes may lie lower than any here, by some tenths of an eV or more, which would move or add levels on the valence band's side."], "on DD-RSH-CAM": ["Our DFT code then relaxed the perfect cell and five of the defect's structures in DD-RSH-CAM, on the same lattice. The perfect cell's atoms moved by up to 0.01 Å, which gained 0.00 eV, and the defect's structures were given the same moves beforehand. The valence-band top and the gap of 1.78 eV are DD-RSH-CAM's by our DFT code for the crystal's own cell, whose atoms were relaxed likewise, but on a k-mesh and with its symmetry kept. That hardly changed the gap. DD-RSH-CAM's share of exact exchange falls from 100% at short range to 12% at long range, which is the inverse of the crystal's electronic permittivity, and is half way between at 0.4 Å.", "A carrier is widely spread in the hybrid. In so small a cell such a hole's exchange with itself and the size correction tend to make its level too deep, and it may really be shallow.", "A charge of +2 isn't counted, since its last carriers may belong to the host, and stay near the defect only in so small a cell. But it may be a real state of the defect.", "At each structure's end our DFT code searched for a lower electronic state, with the net spin free. The atoms were held in that search, so it can miss a state that is lower only once they have moved. For the states that count it found none more than 0.03 eV lower.", "With r²SCAN, VASP also relaxed the states that are stable or nearly so in a larger supercell, of 128 atoms whose images lie 16.2 Å apart, and corrected them likewise. That changed their energies by +0.10 eV at +2, +0.07 eV at +1, +0.14 eV at 0, +0.01 eV at −1 and +0.04 eV at −2. In that cell they and the perfect crystal were last relaxed with four k-points in place of one, which by itself changed their energies by up to 0.07 eV, except that a state with a trapped or a widely spread carrier kept one, and takes that change from a state without it. DD-RSH-CAM wasn't run in that cell, and its energies at those charges are given the same changes. Any other charge takes the change of the nearest one that was repeated, or of that one's earlier structure where the larger cell chose another.", "As the Fermi level rises through the gap, the defect's charge seems to go from +2 to +1, then 0, then −1, then −2. (+2/+1) isn't settled, and came out 0.11 eV above the valence-band top and 1.68 eV below the conduction-band bottom. (+1/0) lies 0.18 eV above the valence-band top and 1.60 eV below the conduction-band bottom. (0/−1) lies 0.48 eV above the valence-band top and 1.30 eV below the conduction-band bottom. (−1/−2) lies 0.84 eV above the valence-band top and 0.94 eV below the conduction-band bottom.", "Counting from the valence-band top, the study from r²SCAN's energies, in HSE06's gap of 1.7 eV, has (+1/−1) at 0.34 eV; (−1/−2) at 0.62 eV. That puts (+1/−1) 1.31 eV and (−1/−2) 1.04 eV below HSE06's conduction-band bottom.", "At a charge of −2, it has 4 Al at 1.95 Å. At a charge of −1, with one unpaired electron and 31% of the atoms' spin on one Sb, it has 4 Al at 1.90 to 1.98 Å. At a charge of 0, with two unpaired electrons and 44% of the atoms' spin on three Sb, it has 4 Al at 1.89 to 1.98 Å. At a charge of +1, with one unpaired electron and 56% of the atoms' spin on one As and one Sb, it has 2 Al at 1.81 Å and 1 As at 1.89 Å, and one As atom has moved 0.8 Å away from it. At a charge of +2, it has 2 Al at 1.82 Å and 1 As at 1.86 Å, and one As atom has moved 0.9 Å away from it, and one As and one Sb have formed a bond of 2.76 Å.", "The defect's own relaxation in DD-RSH-CAM gained 0.08 eV at +2, 0.06 eV at +1, 0.05 eV at 0, 0.05 eV at −1 and 0.04 eV at −2. At a charge of 0 and −1 a carrier has a wide orbital, which in so small a cell gains up to 0.19 eV too much by exchange with itself, so it may be bound that much less.", "The following capture's numbers are only for information, and aren't settled, since a carrier has a wide orbital, which so small a cell confines. At a charge of −1 the defect can capture an electron from the conduction-band bottom, which frees 0.94 eV. The atoms then move, by 1.5 amu^½ Å in mass-weighted distance, and give 0.17 eV to phonons, so the emission peaks at 0.77 eV. By the forces that set off that motion, the phonons' mean energy is 36 meV, and so the Huang–Rhys factor is 4.6. That makes the band 0.18 eV wide at half its height in the cold, and 0.23 eV at 300 K. The two states' parabolas cross 0.91 eV up, which is the classical barrier to capture without light. Any error in DD-RSH-CAM's gap passes into these energies.", "That near the valence-band top, and at so high a charge, (+2/+1) may not lie in the gap at all, given the error of the correction for the cell's size.", "The search can miss holes that are trapped on separate anions, and the hybrid was given a further start for them only where its notes say so, on one choice of atoms. So a state with several holes may lie lower than any here, by some tenths of an eV or more, which would move or add levels on the valence band's side."]}, "run_times": ["HSE06 single point, with a search for lower states, in our DFT code, 2 runs (64 to 65 atoms): 231 to 947 s each on 8 vCPUs (Intel Xeon).", "HSE06 relaxation, with a search for lower states, in our DFT code, 7 runs (64 to 65 atoms): 316 to 3,444 s each on 8 vCPUs (AMD EPYC, Intel Xeon).", "HSE06 band edges of the host in our DFT code, 2 runs (16 atoms): 31 to 32 s each on 16 vCPUs (AMD EPYC).", "HSE06 relaxation of the host's own cell in our DFT code (16 atoms): 30 s on 8 vCPUs (AMD EPYC).", "DD-RSH-CAM single point, with a search for lower states, in our DFT code, 2 runs (64 to 65 atoms): 413 to 530 s each on 8 vCPUs (AMD EPYC, Intel Xeon).", "DD-RSH-CAM relaxation, with a search for lower states, in our DFT code, 7 runs (64 to 65 atoms): 452 to 5,474 s each on 8 vCPUs (Intel Xeon).", "DD-RSH-CAM band edges of the host in our DFT code (16 atoms): 56 s on 16 vCPUs (AMD EPYC).", "DD-RSH-CAM relaxation of the host's own cell in our DFT code (16 atoms): 45 s on 8 vCPUs (AMD EPYC).", "HSE06 single point of a reference in our DFT code (2 atoms): 10 s on 8 vCPUs (AMD EPYC).", "r²SCAN single point, with a search for lower states, in our DFT code, 4 runs (64 to 65 atoms): 85 to 320 s each on 8 vCPUs (Intel Xeon).", "r²SCAN single point of a reference in our DFT code (2 atoms): 9 s on 8 vCPUs (AMD EPYC)."]}